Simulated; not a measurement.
{"formula": "BN", "crystal": "cubic BN", "space_group": "F-43m", "property": "how much a point defect lowers the lattice thermal conductivity", "of": {"defect": "As between the atoms", "charge": 3, "unpaired_electrons": 0, "masses_amu": {"As": 74.9}, "1e20_per_cm3_as_percent_of_the_atoms": 0.059}, "series": ["Defects between the atoms in cubic BN, at a charge of +3, as scatterers of heat", "As between the atoms in cubic BN, at each charge, as a scatterer of heat", "As between the atoms in different crystals, at a charge of +3, as a scatterer of heat"], "method": {"programs": "VASP 6.6.1 for the forces, phono3py 4.13 for three-phonon scattering and the Boltzmann equation, FourPhonon 1.3 for four-phonon scattering, and our own scripts for the sum over the three lowest branches, isotope scattering (by Tamura's formula), relaxations, force constants and T-matrix", "steps": ["The defect's spin and starting structure were taken from a separate search of ours in VASP, among several structures. By that search's energies in r²SCAN, set against HSE06's band edges, this is its stable charge for Fermi levels from 0.68 to 1.61 eV above the valence-band top, in a gap of 5.79 eV.", "It was relaxed in r²SCAN in supercells of 64 and 216 sites, and from r²SCAN's structure in HSE06 and in PBEsol in 64, each at that method's own lattice constants, in a uniform background charge. Since one k-point can distort a defect in the small supercell, r²SCAN relaxed it there with 4 symmetric ones, and the force that one alone then leaves was taken out of the other two methods' relaxations. Its distances and stretching constants are given for the large supercell in r²SCAN, and for the small one in the other two.", "In each of those, force constants were calculated for the guest and its first neighbours, and for any far-moved or spin-bearing atoms and their neighbours, by moves of ±0.02 Å, with symmetry used for equivalent atoms. In r²SCAN's small supercell that was done for the nearest 21 atoms, out to about the second neighbours, and every method takes the outer ones' part from there. HSE06 and PBEsol take the change from the small supercell to the large one from r²SCAN. Further out, to about 7 Å, the change in the force constants comes from the defect's strain and the pure crystal's third-order constants.", "Each phonon's rate of scattering is the T-matrix's, which holds to all orders for one defect in an endless crystal (after Mingo and others, 2010). It's averaged over the defect's orientations, multiplied by the concentration, and added to the phonon's other rates. A rate that is given for a frequency is a weighted mean over the phonons within about 12% of it, each scaled to it as the fourth power (or within about 20% and as the square, for the pure crystal's). So near a sharp resonance it can be far from the rate at that very frequency. Mass and bonds interfere, so their separate parts don't add up to the whole. A resonance here is a frequency at which one scattering channel's phase shift rises through an odd multiple of π/2, where that channel scatters as strongly as it can. It may be sharp or very broad, and is counted only if the shift goes on by at least 0.1π before it falls back. The shifts are found with the crystal's spectrum smoothed over about 0.2% of its highest frequency, so a resonance that needs a sharper feature of that spectrum, such as a flat band's edge, isn't counted. In 200 tests on coarser grids of frequencies and wavevectors, 96% gave the same result within 3%. In the others the lowest resonance moved by up to 60%, or was found on only one grid.", "The pure crystal was relaxed in each method, at 0 K and with no thermal expansion. HSE06's was relaxed in r²SCAN with the hybrid's change in the forces and stress added, as found in a supercell of 64 atoms.", "Its harmonic force constants come from moving each atom by ±0.02 Å, in r²SCAN in a supercell of 216 atoms. HSE06's and PBEsol's are those, plus the method's own difference from r²SCAN in 64 atoms. Each supercell has one k-point, away from Γ, and a cutoff of 420 eV. The dipoles' long-range part has VASP's Born charges in PBEsol, and the electronic permittivity in r²SCAN from our DFT code. It's multiplied by 0.97 in HSE06 and 0.83 in PBEsol, as fitted to their distant force constants.", "Its third- and fourth-order constants were fitted to the forces in small, randomly shaken supercells, in r²SCAN and in PBEsol. HSE06 has no fit of its own. It takes r²SCAN's, with the third order multiplied by 1.06, the ratio of the two methods' cubic forces in one shaken supercell.", "The conductivity is the lattice's alone, with three-phonon, four-phonon and natural isotope scattering, and is a mean over directions unless one is named. Relaxation times were summed over a mesh of 29,791 wavevectors, except in the three lowest branches, which our own script summed over 6,000 distinct ones that crowd towards Γ. There the three- and four-phonon rates are interpolated, with the three-phonon ones near Γ calculated on meshes two and four times as fine. For longer waves than were calculated, both are taken to fall as the square of the frequency. What the full solution of the Boltzmann equation adds to the relaxation times' result was taken from a mesh of 9,261 wavevectors, and the tunnelling between branches was added."], "known_error": "This method missed our pass mark against measurements at 300 K. For 11 impurities that give few free carriers, r²SCAN's added thermal resistivity is typically off by a factor of 1.6, either way, where the mark was 1.5. The worst three are off by 2.5 to 3, and the conductivity itself typically by 22%. Of 21 pairs of their samples that differ clearly, 15 are in the right order. A twelfth impurity gave no result. No interstitial is in that check. It's much worse for dopants that give free carriers. For five in Si, 3C-SiC and GaN, the measured added resistivity is typically four times r²SCAN's, and can be far more, probably because the carriers' own scattering is left out. So these values aren't those of a crystal with that many free carriers. The change in the force constants is cut off beyond the nearest atoms, in every method alike. Against r²SCAN's own forces for a frozen sound wave, on ten dopants, that put the bonds' part of the scattering off by about 10% in the middle of the acoustic band, and by a typical factor of 1.5 (2.7 at worst) at the lowest frequencies tested, either way. Against published calculations of 12 defects, r²SCAN's added resistivity is within 40% for nine. For three shallow dopants it's about two to four times smaller than theirs, which we haven't explained."}, "results": {"r²SCAN": {"mean_conductivity_at_300_K_without_free_carriers_W_per_m_K": {"pure": 788, "1e17 per cm³": 781, "1e18 per cm³": 731, "1e19 per cm³": 512, "1e20 per cm³": 204, "1e21 per cm³": 57.9}, "defects_per_cm3_that_lower_it_by": {"a tenth": 1.5e+18, "half": 2.3e+19}, "with_1e20_defects_per_cm3": {"fall_at_300_K_percent": 74, "added_thermal_resistivity_at_300_K_m_K_per_kW": 3.6, "conductivity_at_300_K_with_part_of_the_scattering_W_per_m_K": {"the change of the bonds alone, as if the guest had no mass": 261}, "other_conductivities_W_per_m_K": {"at 200 K": {"pure": 1530, "with_defects": 301}, "at 400 K": {"pure": 588, "with_defects": 184}, "at 600 K": {"pure": 414, "with_defects": 167}, "with boundaries that limit free paths to 20 nm, at 300 K": {"pure": 67.5, "with_defects": 45.2}, "with boundaries that limit free paths to 100 nm, at 300 K": {"pure": 216, "with_defects": 86.1}, "with boundaries that limit free paths to 1000 nm, at 300 K": {"pure": 535, "with_defects": 128}}, "below_which_half_of_the_heat_is_carried_by_relaxation_times_at_300_K": {"frequency_THz": {"pure": 11}, "free_path_nm": {"pure": 270}}, "mean_scattering_rates_of_phonons_at_300_K_per_ns": {"3 THz": {"by_the_defects": 2.5, "by_their_bonds_alone": 1.4, "in_the_pure_crystal": 5.4}, "4 THz": {"by_the_defects": 9.6, "by_their_bonds_alone": 5.2, "in_the_pure_crystal": 9.0}, "6 THz": {"by_the_defects": 110, "by_their_bonds_alone": 42, "in_the_pure_crystal": 19}, "8 THz": {"by_the_defects": 700, "by_their_bonds_alone": 250, "in_the_pure_crystal": 27}, "12 THz": {"by_the_defects": 390, "by_their_bonds_alone": 270, "in_the_pure_crystal": 39}, "16 THz": {"by_the_defects": 200, "by_their_bonds_alone": 160, "in_the_pure_crystal": 69}}}, "lowest_resonance": {"frequency_THz": 7.4}, "the_guest's_neighbours": [{"to": "3 N", "distance_Å": 1.79, "stretching_constant_eV_per_Å2": 21.7}, {"to": "1 N", "distance_Å": 1.87, "stretching_constant_eV_per_Å2": 11.1}, {"to": "1 B", "distance_Å": 1.99, "stretching_constant_eV_per_Å2": 12.6}], "principal_stiffnesses_against_moving_that_atom_alone_eV_per_Å2": {"As": [45.0, 51.5, 51.5]}}, "HSE06": {"mean_conductivity_at_300_K_without_free_carriers_W_per_m_K": {"pure": 879, "1e17 per cm³": 871, "1e18 per cm³": 811, "1e19 per cm³": 561, "1e20 per cm³": 225, "1e21 per cm³": 66.3}, "defects_per_cm3_that_lower_it_by": {"a tenth": 1.4e+18, "half": 2.2e+19}, "with_1e20_defects_per_cm3": {"fall_at_300_K_percent": 74, "added_thermal_resistivity_at_300_K_m_K_per_kW": 3.3, "conductivity_at_300_K_with_part_of_the_scattering_W_per_m_K": {"the change of the bonds alone, as if the guest had no mass": 295}, "other_conductivities_W_per_m_K": {"at 200 K": {"pure": 1720, "with_defects": 342}, "at 400 K": {"pure": 651, "with_defects": 200}, "at 600 K": {"pure": 460, "with_defects": 181}, "with boundaries that limit free paths to 20 nm, at 300 K": {"pure": 69.4, "with_defects": 46.6}, "with boundaries that limit free paths to 100 nm, at 300 K": {"pure": 226, "with_defects": 89.7}, "with boundaries that limit free paths to 1000 nm, at 300 K": {"pure": 579, "with_defects": 135}}, "below_which_half_of_the_heat_is_carried_by_relaxation_times_at_300_K": {"frequency_THz": {"pure": 11}, "free_path_nm": {"pure": 310}}, "mean_scattering_rates_of_phonons_at_300_K_per_ns": {"3 THz": {"by_the_defects": 2.1, "by_their_bonds_alone": 1.1, "in_the_pure_crystal": 4.7}, "4 THz": {"by_the_defects": 7.9, "by_their_bonds_alone": 3.8, "in_the_pure_crystal": 8.4}, "6 THz": {"by_the_defects": 84, "by_their_bonds_alone": 29, "in_the_pure_crystal": 16}, "8 THz": {"by_the_defects": 680, "by_their_bonds_alone": 210, "in_the_pure_crystal": 23}, "12 THz": {"by_the_defects": 380, "by_their_bonds_alone": 270, "in_the_pure_crystal": 35}, "16 THz": {"by_the_defects": 200, "by_their_bonds_alone": 160, "in_the_pure_crystal": 65}}}, "lowest_resonance": {"frequency_THz": 8.1}, "the_guest's_neighbours": [{"to": "3 N", "distance_Å": 1.77, "stretching_constant_eV_per_Å2": 24.4}, {"to": "1 N", "distance_Å": 1.85, "stretching_constant_eV_per_Å2": 12.5}, {"to": "1 B", "distance_Å": 1.98, "stretching_constant_eV_per_Å2": 13.0}], "principal_stiffnesses_against_moving_that_atom_alone_eV_per_Å2": {"As": [46.2, 53.4, 53.4]}}, "PBEsol": {"mean_conductivity_at_300_K_without_free_carriers_W_per_m_K": {"pure": 844, "1e17 per cm³": 836, "1e18 per cm³": 779, "1e19 per cm³": 540, "1e20 per cm³": 215, "1e21 per cm³": 62.7}, "defects_per_cm3_that_lower_it_by": {"a tenth": 1.4e+18, "half": 2.2e+19}, "with_1e20_defects_per_cm3": {"fall_at_300_K_percent": 75, "added_thermal_resistivity_at_300_K_m_K_per_kW": 3.5, "conductivity_at_300_K_with_part_of_the_scattering_W_per_m_K": {"the change of the bonds alone, as if the guest had no mass": 277}, "other_conductivities_W_per_m_K": {"at 200 K": {"pure": 1640, "with_defects": 322}, "at 400 K": {"pure": 626, "with_defects": 192}, "at 600 K": {"pure": 436, "with_defects": 173}, "with boundaries that limit free paths to 20 nm, at 300 K": {"pure": 69.5, "with_defects": 46.6}, "with boundaries that limit free paths to 100 nm, at 300 K": {"pure": 225, "with_defects": 89.5}, "with boundaries that limit free paths to 1000 nm, at 300 K": {"pure": 566, "with_defects": 133}}, "below_which_half_of_the_heat_is_carried_by_relaxation_times_at_300_K": {"frequency_THz": {"pure": 11}, "free_path_nm": {"pure": 290}}, "mean_scattering_rates_of_phonons_at_300_K_per_ns": {"3 THz": {"by_the_defects": 2.5, "by_their_bonds_alone": 1.4, "in_the_pure_crystal": 5.2}, "4 THz": {"by_the_defects": 9.9, "by_their_bonds_alone": 5.0, "in_the_pure_crystal": 9.2}, "6 THz": {"by_the_defects": 120, "by_their_bonds_alone": 40, "in_the_pure_crystal": 17}, "8 THz": {"by_the_defects": 710, "by_their_bonds_alone": 260, "in_the_pure_crystal": 23}, "12 THz": {"by_the_defects": 350, "by_their_bonds_alone": 250, "in_the_pure_crystal": 37}, "16 THz": {"by_the_defects": 200, "by_their_bonds_alone": 160, "in_the_pure_crystal": 69}}}, "lowest_resonance": {"frequency_THz": 7.7}, "the_guest's_neighbours": [{"to": "3 N", "distance_Å": 1.78, "stretching_constant_eV_per_Å2": 22.6}, {"to": "1 N", "distance_Å": 1.87, "stretching_constant_eV_per_Å2": 11.8}, {"to": "1 B", "distance_Å": 2.0, "stretching_constant_eV_per_Å2": 11.6}], "principal_stiffnesses_against_moving_that_atom_alone_eV_per_Å2": {"As": [42.6, 49.0, 49.0]}}}, "agreement": "At 300 K, 1e20 of these defects per cm³ lower the mean conductivity by 74% in r²SCAN, 74% in HSE06 and 75% in PBEsol. So the methods agree closely on the added resistivity, whose largest value is 1.10 times the smallest. The lowest resonance is at 7.4 THz in r²SCAN, 8.1 THz in HSE06 and 7.7 THz in PBEsol.", "structure": {"host": {"cell_in_Å": {"r²SCAN": {"a": 3.613}, "HSE06": {"a": 3.597}, "PBEsol": {"a": 3.607}}, "sites_in_r²SCAN": [["B", "4a", 0.0, 0.0, 0.0], ["N", "4c", 0.25, 0.25, 0.25]], "starting_structure": "a measured one from the Crystallography Open Database"}, "the_guest's_place_in_r²SCAN_as_fractions_of_the_cell": [0.46, 0.46, 0.96], "nearby_atoms_in_r²SCAN_in_Å_from_the_guest_with_x_along_a_and_y_in_the_plane_of_a_and_b": [["As", 0.0, 0.0, 0.0], ["N", -0.87, -0.87, 1.29], ["N", -0.87, 1.29, -0.87], ["N", 1.29, -0.87, -0.87], ["N", 1.08, 1.08, 1.08], ["B", -1.15, -1.15, -1.15], ["B", -1.74, -1.74, 0.38], ["B", -1.74, 0.38, -1.74], ["B", 0.38, -1.74, -1.74], ["B", 0.17, 2.07, -1.72], ["B", 0.17, -1.72, 2.07], ["B", 2.07, -1.72, 0.17], ["B", 2.07, 0.17, -1.72], ["B", -1.72, 2.07, 0.17], ["B", -1.72, 0.17, 2.07], ["B", 1.98, 1.98, 0.13], ["B", 1.98, 0.13, 1.98], ["B", 0.13, 1.98, 1.98]]}, "notes": {"on all the methods": ["These values are for this defect alone, spread at random, with no clusters or precipitates. The higher concentrations may be far more than the crystal can dissolve.", "A charged defect comes with free carriers or with other defects that balance its charge, and their own scattering is left out, as is any heat that carriers conduct. For a shallow dopant, the free carriers can scatter more than the dopant does.", "The charge's pull on the ions is included only within the supercell. In 16 tests in r²SCAN, carrying it on to 11 Å by Coulomb's law typically raised the added resistivity by about 10% (from −4 to +21%), so it's probably a little low here, unless other charges screen that pull. The rates at the lowest frequencies typically rose by half, and at most nearly threefold, while some others fell. In 56 more tests it moved the lowest resonance by over 10% in about a tenth, and at most by a factor of two.", "Spin–orbit coupling is left out.", "In r²SCAN, the added resistivity at 1e20 per cm³ changes by 2.2% without the finest mesh of wavevectors, by relaxation times, and by under 0.1% if the second neighbours' own force constants come from the strain alone.", "The pure crystal's own force constants and scattering rates were calculated once beforehand, in 86 core-hours, which the runs below leave out.", "VASP prints its BRMIX warning once in a charged cell's first, rough run, since that starts from neutral atoms' density. That one is harmless."]}, "run_times": ["r²SCAN relaxation in VASP (65 atoms): 201 s on 32 vCPUs (Intel Xeon).", "r²SCAN relaxation in VASP, 2 runs (65 to 217 atoms): 33 to 916 s each on 16 vCPUs (AMD EPYC).", "r²SCAN force constants in VASP, 4 runs (65 to 217 atoms): 656 to 2,465 s each on 16 vCPUs (AMD EPYC, Intel Xeon).", "the change in the force constants, and the supercell's stability, 8 runs: 1 to 2 s each on 4 vCPUs (AMD EPYC, Intel Xeon).", "the T-matrix, and the Boltzmann equation in phono3py, 3 runs: 276 to 352 s each on 16 vCPUs (AMD EPYC, Intel Xeon).", "the scattering's phase shifts, for any resonances, 3 runs: 81 to 94 s each on 16 vCPUs (AMD EPYC).", "HSE06 relaxation in VASP (65 atoms): 126 s on 16 vCPUs (Intel Xeon).", "HSE06 force constants in VASP (65 atoms): 1,961 s on 16 vCPUs (AMD EPYC).", "PBEsol relaxation in VASP (65 atoms): 32 s on 16 vCPUs (AMD EPYC).", "PBEsol force constants in VASP (65 atoms): 232 s on 16 vCPUs (AMD EPYC)."]}